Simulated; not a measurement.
{"formula": "Ag2CdSiTe4", "space_group": "I-42m", "property": "point defect", "of": {"defect": "Te vacancy"}, "method": {"name": "r²SCAN+rVV10 supercell at one k-point, searched from several starting structures in PBEsol, corrected for its size, and set against HSE06's band edges", "program": "VASP 6.6.1, with our DFT code for the band edges and the permittivity, and pydefect 0.10.1 for the correction", "known_error": "Seven anion vacancies' levels were 0.6 eV from measured ones on average; formation energies were 0.5 eV off for Schottky and Frenkel pairs, nearly all in halides, and a like calculation of neutral oxygen vacancies was 0.8 eV off."}, "notes": ["Only the nearest neighbours are listed, so longer bonds may be left out.", "The remaining notes are on the crystal's structure and ground state.", "r²SCAN+rVV10 puts Cu's and Ag's filled d levels too high, so such a compound's gap is typically 0.6 to 1.1 eV too narrow, and can close.", "With spin–orbit coupling a gap in r²SCAN+rVV10 is usually too narrow, so it needn't be nearer the real one than the gap without."], "values": {"host_band_gap_eV": 1.11, "stable_charges": null, "transition_levels": [{"charges": "+2/+1", "above_valence_band_eV": null, "below_conduction_band_eV": null}, {"charges": "+1/0", "above_valence_band_eV": null, "below_conduction_band_eV": null}, {"charges": "0/-1", "above_valence_band_eV": null, "below_conduction_band_eV": null}, {"charges": "-1/-2", "above_valence_band_eV": 0.91, "below_conduction_band_eV": 0.2}], "formation_energy_with_fermi_level_at_valence_band_top_eV": {"+2": 2.02, "+1": 2.14, "0": null, "-1": 2.67, "-2": 3.58}, "formation_energy_with_fermi_level_in_mid_gap_eV": null, "growth_for_these_energies": {"favours_the_defect": "most", "chemical_potentials_from_elements_at_0_K_eV": {"Te": -0.01}, "in_equilibrium_with": ["the phases into which the crystal would decompose, in its place", "solid CdTe from the Materials Project", "solid Ag₈SiTe₆ from Alexandria", "solid Si₂Te₃ from our own calculations"]}, "opposite_growth": {"chemical_potentials_from_elements_at_0_K_eV": {"Te": 0.0}, "in_equilibrium_with": ["the phases into which the crystal would decompose, in its place", "elemental Te"], "adds_to_formation_energy_eV": 0.01}, "unpaired_electrons": {"+2": 0, "+1": 1, "0": 0, "-1": 1, "-2": 0}}, "structure": {"cell": {"a": 6.269, "c": 12.613}, "sites": [["Ag", "4d", 0, 0.5, 0.25], ["Cd", "2a", 0, 0, 0], ["Si", "2b", 0, 0, 0.5], ["Te", "8i", 0.2276, 0.2276, 0.3785]], "relaxed_in": "r²SCAN+rVV10", "starting_structure": "a calculated one, made by putting other elements into a structure from the Materials Project or the Crystallography Open Database and relaxing it with the learned potential PET-OMat"}, "ground_state": {"method": "r²SCAN+rVV10", "program": "our DFT code", "energy_above_hull_meV_per_atom": 13, "magnetic_order": "none"}, "notes_on_the_results": {"notes": ["Charges from +2 to −2 were calculated, in a supercell of 48 atoms whose images lie 11.7 Å apart. There, at one mean-value k-point, away from Γ, VASP relaxed a range of defect structures with PBEsol, and then, with r²SCAN+rVV10, the best at each charge that the defect held. A relaxation stops, often at its first step in the second functional, once it is predicted to gain under 4 meV more in the first or 8 meV in the second, and that gain is counted. One that runs out of steps may have up to 50 meV left. The size correction (after Kumagai and Oba) uses a static permittivity of 11.0 to 12.1 by axis.", "Aligned by the mean electrostatic potential, HSE06's valence-band top lies 0.29 eV below r²SCAN+rVV10's, and its conduction-band bottom 0.19 eV above r²SCAN+rVV10's, whose gap is 0.64 eV with the supercell's settings. These values leave out spin–orbit coupling, which narrows the ground state's gap by 0.19 eV. Unless it is said below, a deep level stays put while those edges move, so its depth changes by that edge's shift.", "At a charge of +2, its nearest Si (at first 2.53 Å away) moves about 0.7 Å outwards, its 2 nearest Ag (at first 2.75 Å away) move about 0.7 Å outwards, and its nearest Cd (at first 2.86 Å away) moves about 0.75 Å outwards. At a charge of +1, with one unpaired electron and 49% of the atoms' spin on one Si and one Te, its nearest Si (at first 2.53 Å away) moves by under 0.05 Å on average, its 2 nearest Ag (at first 2.75 Å away) move about 0.7 Å outwards, and its nearest Cd (at first 2.86 Å away) moves about 0.75 Å outwards. At a charge of 0, its nearest Si (at first 2.53 Å away) moves about 0.5 Å inwards, its 2 nearest Ag (at first 2.75 Å away) move about 0.65 Å outwards, and its nearest Cd (at first 2.86 Å away) moves about 0.7 Å outwards. At a charge of −1, with one unpaired electron and 58% of the atoms' spin on one Si, two Ag, one Cd and two Te, one Ag atom nearby moves 2.1 Å towards the site, and then has 1 Si at 2.49 Å, 1 Ag at 2.77 Å, 1 Cd at 2.80 Å and 1 Te at 2.99 Å, while one other Ag atom moves 1.4 Å towards the site. At a charge of −2, one Ag atom nearby moves 2.1 Å towards the site, and then has 1 Si at 2.47 Å, 1 Cd at 2.73 Å, 1 Ag at 2.75 Å and 1 Te at 3.00 Å, while one other Ag atom moves 1.4 Å.", "These energies put the crystal 13 meV per atom above its competing phases of other formulas, which is within the functional's error, so it is taken as level with them, which narrows the chemical potentials' range or fixes them.", "The following capture's numbers are only for information, and aren't settled, since the energy of one of its two charges isn't. At a charge of 0 the defect can capture an electron from the conduction-band bottom, which frees 0.83 eV. The atoms then move, and give 1.27 eV to phonons, which is more than that, so it gives off no light. Of that relaxation, 0.03 eV is the correction for the cell's size, mostly for the ions' polarisation beyond it. The motion and its forces are only those within the cell. By the forces that set off that motion, the phonons' mean energy is 3 meV, and so the Huang–Rhys factor is 372. The two states' parabolas cross 0.04 eV up, which is the classical barrier to capture without light. Any error in HSE06's gap passes into these energies. The atoms' path between the two charges isn't known, so the phonons' energy, the Huang–Rhys factor and the barrier can't be trusted.", "That near the conduction-band bottom, and at so high a charge, (−1/−2) may not lie in the gap at all, given the error of the correction for the cell's size. Its structures include those of a second search, for the crystal's doping limits, which chooses its own starting structures and charges. That search found the best at a charge of +1. Each of those new best structures, as PBEsol had it, was also relaxed at the charges beside its own, which gave no clearly lower state in which the defect holds its charge. Such a structure was kept in place of the first search's only if r²SCAN+rVV10 put it over 0.05 eV lower, both with and without the size correction and the band edges' moves.", "A separate search, for the crystal's neutral vacancies, which our DFT code relaxed from a learned potential's guesses, found this defect lower, with a formation energy at the valence-band top of 1.81 eV at a charge of 0. So which charges are stable isn't settled, nor is any level or energy that this undercuts.", "These numbers aren't settled, and are only for information. The charges that came out stable are +2, +1, 0, −1 and −2. With the Fermi level at the valence-band top, the formation energy came out at 2.39 eV at a charge of 0. Counted from the valence-band top, the runs put the level (+2/+1) at 0.11 eV, the level (+1/0) at 0.25 eV and the level (0/−1) at 0.28 eV. In mid-gap the formation energy came out at 2.11 eV."]}, "run_times": {"this_property": ["Our DFT code, r²SCAN single point, 2 runs (8 atoms): 8 s (36 k-points) and 8 s (147 k-points) on 4 vCPUs (AMD EPYC).", "Our DFT code, r²SCAN single point with band energies, 5 runs (8 atoms): from 7 s (5×5×5 k-mesh, bands at 11 k-points) to 16 s (5×5×5 k-mesh, bands at 61 k-points) on 4 vCPUs, summing to 55 s.", "Our DFT code, HSE06 single point with band energies (8 atoms, 75 k-points, bands at 2 k-points): 79 s on 16 vCPUs (AMD EPYC).", "Our DFT code, HSE06 single point (8 atoms, 75 k-points): 25 s on 16 vCPUs (Intel Xeon 6975P-C).", "Our DFT code, r²SCAN DFPT Γ-point phonons, permittivity and Born charges with their ground state (8 atoms, 147 k-points, further k-points of its own for the field's response): 4.5 min on 4 vCPUs (Intel Xeon 6975P-C).", "pydefect, finite-size charge corrections, 21 runs: 2 to 3 s each on 4 vCPUs, summing to 47 s.", "A calculation may also rest on runs that weren't added for it.", "Its runs, timed or not, include those on the perfect crystal, and any on an element, but not those behind its hull of competing phases."]}}